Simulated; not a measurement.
{"formula": "NiGa2O4", "space_group": "P4_122", "property": "Raman spectrum", "method": {"name": "harmonic modes at Γ, from force constants by displacements in r²SCAN+U", "program": "The DFT code, with our own scripts for the modes and their symmetries", "known_error": "In our tests on 11 magnets with a gap, ten of them with a U, half of 62 measured Raman lines were met within 1.2%, and nine in ten within 3.8%."}, "notes": ["Only a few kinds of bond are examined in naming a mode's motion, so it may also stretch others.", "At third order the DFT code takes a magnet only in a GGA without a U, whose gap is usually far too narrow, and the response may then be several times too large.", "Scattering by magnons is left out.", "The remaining notes are on the crystal's structure and ground state.", "In our tests on oxides of divalent Mn or Ni, the gap in r²SCAN with a U was mostly too narrow, by up to 1.8 eV.", "r²SCAN+U can choose the wrong magnetic order, or give one to a crystal that really has none."], "values": {"lines_allowed_by_symmetry": 50, "strongest_line_cm-1": null, "strongest_line_percent_of_area": null, "strongest_line_efficiency_1e-9_per_cm_per_sr": null, "total_efficiency_1e-9_per_cm_per_sr": null, "lines": [{"frequency_cm-1": 132, "symmetry": "B1", "kinetic_energy_and_motion": "Ga 81%"}, {"frequency_cm-1": 136, "symmetry": "A1", "kinetic_energy_and_motion": "Ga 66%, Ni 20%"}, {"frequency_cm-1": 142, "symmetry": "B2", "kinetic_energy_and_motion": "Ga 57%, Ni 29%"}, {"frequency_cm-1": 155, "symmetry": "E", "kinetic_energy_and_motion": "Ga 59%, Ni 33%"}, {"frequency_cm-1": 160, "symmetry": "B1", "kinetic_energy_and_motion": "Ni 64%, Ga 27%"}, {"frequency_cm-1": 183, "symmetry": "B2", "kinetic_energy_and_motion": "Ga 77%"}, {"frequency_cm-1": 188, "symmetry": "E", "kinetic_energy_and_motion": "Ga 66%, Ni 22%"}, {"frequency_cm-1": 195, "symmetry": "E", "kinetic_energy_and_motion": "Ga 67%, Ni 24%"}, {"frequency_cm-1": 201, "symmetry": "E", "kinetic_energy_and_motion": "Ga 47%, Ni 46%"}, {"frequency_cm-1": 206, "symmetry": "B1", "kinetic_energy_and_motion": "Ga 84%, O 16%"}, {"frequency_cm-1": 210, "symmetry": "E", "kinetic_energy_and_motion": "Ga 73%"}, {"frequency_cm-1": 229, "symmetry": "B2", "kinetic_energy_and_motion": "Ni 79%"}, {"frequency_cm-1": 231, "symmetry": "A1", "kinetic_energy_and_motion": "Ni 53%, Ga 44%"}, {"frequency_cm-1": 236, "symmetry": "B2", "kinetic_energy_and_motion": "Ga 73%, Ni 17%"}, {"frequency_cm-1": 243, "symmetry": "E", "kinetic_energy_and_motion": "Ga 58%, Ni 31%"}, {"frequency_cm-1": 293, "symmetry": "A1", "kinetic_energy_and_motion": "Ga 67%, Ni 19%"}, {"frequency_cm-1": 298, "symmetry": "E", "kinetic_energy_and_motion": "Ga 44%, Ni 39%, O 17%"}, {"frequency_cm-1": 300, "symmetry": "B1", "kinetic_energy_and_motion": "Ga 73%, Ni 19%"}, {"frequency_cm-1": 339, "symmetry": "E", "kinetic_energy_and_motion": "O 81%"}, {"frequency_cm-1": 342, "symmetry": "E", "kinetic_energy_and_motion": "Ga 55%, Ni 24%, O 21%"}, {"frequency_cm-1": 348, "symmetry": "A1", "kinetic_energy_and_motion": "O 93%"}, {"frequency_cm-1": 352, "symmetry": "B2", "kinetic_energy_and_motion": "O 92%"}, {"frequency_cm-1": 361, "symmetry": "E", "kinetic_energy_and_motion": "O 87%"}, {"frequency_cm-1": 368, "symmetry": "B2", "kinetic_energy_and_motion": "Ga 44%, Ni 42%"}, {"frequency_cm-1": 393, "symmetry": "B2", "kinetic_energy_and_motion": "O 82%"}, {"frequency_cm-1": 406, "symmetry": "E", "kinetic_energy_and_motion": "O 79%"}, {"frequency_cm-1": 409, "symmetry": "B1", "kinetic_energy_and_motion": "O 91%"}, {"frequency_cm-1": 413, "symmetry": "E", "kinetic_energy_and_motion": "O 86%"}, {"frequency_cm-1": 415, "symmetry": "A1", "kinetic_energy_and_motion": "O 93%"}, {"frequency_cm-1": 423, "symmetry": "B2", "kinetic_energy_and_motion": "O 80%"}, {"frequency_cm-1": 439, "symmetry": "B1", "kinetic_energy_and_motion": "O 91%; stretches Ga–O"}, {"frequency_cm-1": 458, "symmetry": "E", "kinetic_energy_and_motion": "O 93%"}, {"frequency_cm-1": 492, "symmetry": "E", "kinetic_energy_and_motion": "O 96%; stretches Ga–O"}, {"frequency_cm-1": 494, "symmetry": "B1", "kinetic_energy_and_motion": "O 91%; stretches Ga–O"}, {"frequency_cm-1": 504, "symmetry": "E", "kinetic_energy_and_motion": "O 91%; stretches Ga–O"}, {"frequency_cm-1": 517, "symmetry": "E", "kinetic_energy_and_motion": "O 89%"}, {"frequency_cm-1": 519, "symmetry": "B2", "kinetic_energy_and_motion": "O 96%; stretches Ga–O"}, {"frequency_cm-1": 522, "symmetry": "A1", "kinetic_energy_and_motion": "O 98%"}, {"frequency_cm-1": 538, "symmetry": "B1", "kinetic_energy_and_motion": "O 94%"}, {"frequency_cm-1": 547, "symmetry": "A1", "kinetic_energy_and_motion": "O 94%"}, {"frequency_cm-1": 565, "symmetry": "B1", "kinetic_energy_and_motion": "O 94%; stretches Ga–O"}, {"frequency_cm-1": 594, "symmetry": "B2", "kinetic_energy_and_motion": "O 93%; stretches Ga–O"}, {"frequency_cm-1": 594, "symmetry": "E", "kinetic_energy_and_motion": "O 91%; stretches Ga–O"}, {"frequency_cm-1": 601, "symmetry": "A1", "kinetic_energy_and_motion": "O 92%; stretches Ga–O"}, {"frequency_cm-1": 609, "symmetry": "E", "kinetic_energy_and_motion": "O 96%; stretches Ga–O"}, {"frequency_cm-1": 638, "symmetry": "B1", "kinetic_energy_and_motion": "O 94%; stretches Ga–O"}, {"frequency_cm-1": 684, "symmetry": "E", "kinetic_energy_and_motion": "O 97%; stretches Ga–O"}, {"frequency_cm-1": 709, "symmetry": "E", "kinetic_energy_and_motion": "O 93%; stretches Ga–O"}, {"frequency_cm-1": 710, "symmetry": "B2", "kinetic_energy_and_motion": "O 99%; stretches Ga–O"}, {"frequency_cm-1": 732, "symmetry": "A1", "kinetic_energy_and_motion": "O 100%; stretches Ga–O"}], "optical_modes_by_where_symmetry_allows_them": {"Raman": "9A1 + 10B1 + 11B2", "infrared": "11A2", "Raman and infrared": "20E"}}, "structure": {"cell": {"a": 5.85, "c": 8.252}, "sites": [["Ni", "4a", 0, 0.2445, 0], ["Ga", "4b", 0.5, 0.242, 0], ["Ga", "4c", 0.2536, 0.2536, 0.375], ["O", "8d", 0.0104, 0.2589, 0.7503], ["O", "8d", 0.259, 0.4862, 0.9901]], "relaxed_in": "r²SCAN+U (U = 2.4 eV on Ni)", "starting_structure": "a calculated one from the Open Quantum Materials Database"}, "ground_state": {"method": "r²SCAN+U", "program": "dft", "energy_above_hull_meV_per_atom": 0, "magnetic_order": "antiferromagnetic"}, "notes_on_the_results": {"notes": ["The run for the Raman lines' strengths gave no result.", "A separate calculation of its harmonic spectrum, by frozen waves, found no imaginary mode at its own wavevectors."]}, "run_times": {"this_property": ["r²SCAN+U finite-difference Γ-point phonons with their ground state (56 atoms, 36 k-points, spin-polarised): 1.9 h on 16 vCPUs (AMD EPYC).", "PBEsol single point (56 atoms, 3×3×3 k-mesh, spin-polarised): 48 s on 4 vCPUs (AMD EPYC).", "PBEsol DFPT Raman tensors and χ⁽²⁾ with their ground state, stopped by an error (56 atoms, 3×3×3 k-mesh, spin-polarised): 13 min on 16 vCPUs (AMD EPYC).", "Together these used 34 vCPU-hours."]}}